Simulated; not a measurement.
{"formula": "Sr2Cu4SbAs3", "space_group": "P-4m2", "property": "plasma frequency and Fermi velocity", "method": {"name": "r²SCAN", "program": "The DFT code and BoltzTraP2 26.3.1", "known_error": "In our tests on 28 metals, its plasma frequencies missed the measured ones by 13% in the median and were mostly too high, most of all in the magnets Fe and FeSn, at 1.7 and 2.6 times the measured."}, "notes": ["BoltzTraP2 interpolated the bands from 660 irreducible k-points. The sums over the Fermi surface are at 300 K, without spin–orbit coupling. The plasma frequency is Drude's, unscreened. All electrons are taken to have one mean free path λ, which isn't calculated. Correlations that make electrons heavier are left out."], "values": {"plasma_frequency_eV": 4.51, "rms_fermi_velocity_1e5_m_per_s": 7.26, "resistivity_times_mean_free_path_1e-16_ohm_m2": 19.0, "lowest_plasma_frequency_eV": 1.88, "highest_plasma_frequency_eV": 5.37, "resistivity_times_mean_free_path_along_best_axis_1e-16_ohm_m2": 13.8, "resistivity_times_mean_free_path_along_worst_axis_1e-16_ohm_m2": 73.4}, "structure": {"cell": {"a": 4.344, "c": 10.347}, "sites": [["Sr", "2g", 0, 0.5, 0.2331], ["Cu", "1a", 0, 0, 0], ["Cu", "1b", 0.5, 0.5, 0], ["Cu", "2g", 0, 0.5, 0.6402], ["Sb", "1c", 0.5, 0.5, 0.5], ["As", "1d", 0, 0, 0.5], ["As", "2g", 0, 0.5, 0.873]], "relaxed_in": "r²SCAN", "starting_structure": "a calculated one from the Alexandria database"}, "ground_state": {"method": "r²SCAN", "program": "dft", "energy_above_hull_meV_per_atom": 17, "magnetic_order": "none"}, "notes_on_the_results": {"notes": ["The plasma frequency is 5.37 eV in the ab plane and 1.88 along c, with a root mean square of 4.51. On their own k-mesh, these sums have 0.29 states per eV and atom at the Fermi level.", "The resistivity times λ is 13.8 × 10⁻¹⁶ Ω m² in the ab plane and 73.4 along c, with a harmonic mean of 19.0."]}, "run_times": {"this_property": ["r²SCAN single point with band energies (10 atoms, 256 k-points, bands at 50 k-points): 39 s on 4 vCPUs (AMD EPYC).", "r²SCAN single point with band energies, 6 runs (10 atoms, 256 k-points): from 16 s (bands at 115 k-points) to 44 s (bands at 320 k-points) on 16 vCPUs (AMD EPYC), summing to 3.2 min.", "BoltzTraP2, band interpolation and Boltzmann transport, 4 runs (10 atoms, 6 bands): from 7 s (252 irreducible k-points) to 12 s (660 irreducible k-points) on 4 vCPUs (AMD EPYC), summing to 40 s.", "Together these used 57 vCPU-minutes."]}}